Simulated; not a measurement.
{"title": "The residual resistivity of Mo (bcc) with Zr on sites of Mo, 12.0 for each 100 of all its sites", "composition, at.%": {"Mo": 88.0, "Zr": 12.0}, "the perfect crystal": "Mo (bcc), Im-3m (229)", "series": ["The residual resistivity of Mo (bcc) with Zr on sites of Mo", "The residual resistivity of Mo (bcc) with defects, about 12 for each 100 of all the crystal's sites", "The residual resistivity of metals with Zr on sites of the host, about 12 for each 100 of all the crystal's sites"], "method": "The Kubo–Greenwood formula, summed by our own script on the levels and velocities of plane-wave PAW DFT in VASP 6.6.1, in r²SCAN, PBEsol and LDA, all on structures that PBEsol relaxed at 400 eV on 2×2×2 k-points. Each method has one self-consistent run on each cell, on 8 other inequivalent k-points, at 400 eV, with a Gaussian smearing of 0.1 eV and the PBE PAW datasets Zr_sv and Mo. The runs have no spin, and no moments were tried. A periodic cell conducts perfectly by itself, so each one's conductivity, as a mean over directions, was summed with an added scattering rate η of 0.1 to 0.5 eV (a Lorentzian's half width), and fitted to 1/(ρ + aη) + cη. The result is the cells' mean ρ, and the extrapolation is our own. The atoms are at rest, so it leaves out phonons, as well as grain boundaries, surfaces, spin–orbit coupling and localisation beyond the cell.", "structures found by": "Three supercells of different shapes each had 200 Mo sites. In each, 24 random Mo atoms were replaced by Zr. Each cell was shaken and relaxed on the learned potential PET-MAD, and PBEsol then relaxed its atoms and its cell. The disorder is frozen in, and wasn't annealed. We didn't calculate whether the crystal would hold so much, or would hold it in this form, so a real film may instead have other defects, clusters or a second phase.", "our tests": "We compared about 680 of our results with about 3 defects for each 100 sites, in PBEsol, with the dilute limit by another method and program, which they needn't match exactly. In hosts with ample carriers, about 530 defects with no spin gave a median of 0.99 times that limit, with four fifths between 0.78 and 1.22 times, and all between 0.3 and 2.5. Another 70 weak scatterers, whose limit is under 5 µΩ·cm, gave 0.8 to 2.3 times, and 34 that were run with spin 0.2 to 1.9. In semimetals and other hosts with few carriers, 46 gave 0.1 to 3.3 times. That leaves out the cases that we call unresolved and ten whose guests lay in another place, and no larger amount was compared. The functionals share these errors, so their spread is no bound on them.", "lab check": "This method narrowly passed its lab check on crystals. r²SCAN (or PBEsol, for three with moments) was off by a factor of 1.32 on average, where our limit for passing is 1.35, against the measured residual resistivities of 21 crystals with 2 to 26% of vacancies or solutes. It gave 0.6 to 1.3 times the measured value, but 3.5 times for one nitride whose perfect crystal is unstable. It put in the right order all ten pairs that differ only in amount, and whose measured values differ by over 20%. None had interstitials or exchanged atoms, and none was of NiAl, TiN, Ru, Mo, Rh or Ir.", "results": {"r²SCAN": {"the residual resistivity, in µΩ·cm": 12.0, "the same from each cell alone, µΩ·cm": [11.2, 12.6, 12.1], "the same from η of 0.2 to 0.6 eV, µΩ·cm": 13.5, "the same for the perfect crystal, which should give zero, µΩ·cm": 0.1, "states at the Fermi level, per eV and atom": 0.51, "the perfect crystal's states there": 0.52}, "PBEsol": {"the residual resistivity, in µΩ·cm": 11.3, "the same from each cell alone, µΩ·cm": [10.2, 12.1, 11.5], "the same from η of 0.2 to 0.6 eV, µΩ·cm": 12.6, "the same for the perfect crystal, which should give zero, µΩ·cm": 0.1, "states at the Fermi level, per eV and atom": 0.55, "the perfect crystal's states there": 0.57}, "LDA": {"the residual resistivity, in µΩ·cm": 11.1, "the same from each cell alone, µΩ·cm": [9.9, 12.1, 11.2], "the same from η of 0.2 to 0.6 eV, µΩ·cm": 12.3, "the same for the perfect crystal, which should give zero, µΩ·cm": 0.1, "states at the Fermi level, per eV and atom": 0.56, "the perfect crystal's states there": 0.57}}, "the methods' range, as % of their mean": 8, "the resistivity over the number of defects for each 100 of all the sites, µΩ·cm": {"r²SCAN": 1.0, "PBEsol": 0.94, "LDA": 0.92}, "each element's rough share of the states at the Fermi level within the atoms' spheres, in r²SCAN, %": {"Mo": 92, "Zr": 8}, "the relaxed cells, in PBEsol": {"density, g/cm³": 10.0, "the perfect crystal's density, g/cm³": 10.5, "swelling over the perfect crystal with as many sites, % by volume (unsure by 0.5 points or more)": 3.6, "the largest principal strain of any cell against the perfect crystal, at equal volumes, % (unsure by up to 2 points)": 0.1, "rms move of the atoms from their sites, Å": 0.06, "shortest and typical distance from an atom of the first element to the nearest of the second, Å": {"Zr–Zr": [2.78, 2.99], "Zr–Mo": [2.69, 2.73], "Mo–Mo": [2.59, 2.67]}}, "the first cell": {"vectors, Å": [[-3.162, -6.319, -12.63], [3.159, -12.638, 6.316], [-14.225, -1.583, 4.737]], "atoms, Å": [["Zr", -1.61, -14.23, -7.91], ["Zr", -12.66, -12.62, -6.32], ["Zr", -12.65, -18.98, 0.01], ["Zr", -9.46, -15.79, -3.14], ["Zr", -14.2, -14.2, -1.54], ["Zr", -9.47, -9.46, -6.32], ["Zr", -1.61, -7.91, -7.93], ["Zr", -0.01, -12.66, -3.15], ["Zr", -6.33, -15.81, 3.15], ["Zr", -0.02, -12.65, 0.01], ["Zr", -14.22, -7.83, -1.59], ["Zr", -12.6, -9.48, 0.0], ["Zr", -3.2, -6.34, -3.16], ["Zr", -3.16, -12.65, 3.16], ["Zr", -12.66, -9.45, 3.13], ["Zr", -11.06, -11.1, 4.74], ["Zr", -3.19, -6.32, 0.01], ["Zr", -6.31, -12.66, 6.31], ["Zr", -9.49, -6.31, 3.14], ["Zr", -6.32, -6.31, 3.14], ["Zr", -1.57, -1.57, -1.57], ["Zr", -9.48, -12.65, 9.48], ["Zr", -6.31, -9.48, 6.31], ["Zr", -1.59, -7.89, 4.76], ["Mo", -9.45, -18.97, -3.12], ["Mo", -7.78, -17.4, -4.7], ["Mo", -6.33, -15.82, -6.29], ["Mo", -6.3, -18.95, -3.15], ["Mo", -4.7, -17.38, -4.72], ["Mo", -3.18, -15.86, -6.23], ["Mo", -1.59, -17.4, -4.7], ["Mo", -14.23, -14.21, -4.72], ["Mo", -14.26, -17.37, -1.53], ["Mo", -12.62, -15.81, -3.18], ["Mo", -11.08, -14.17, -4.7], ["Mo", -9.48, -12.63, -6.29], ["Mo", -7.83, -11.03, -7.89], ["Mo", -6.33, -9.45, -9.45], ["Mo", -4.75, -7.89, -11.04], ["Mo", -11.01, -17.35, -1.51], ["Mo", -7.83, -14.16, -4.72], ["Mo", -6.35, -12.6, -6.27], ["Mo", -4.74, -11.03, -7.87], ["Mo", -3.21, -9.5, -9.49], ["Mo", -7.84, -17.38, -1.54], ["Mo", -6.29, -15.79, -3.15], ["Mo", -4.75, -14.22, -4.71], ["Mo", -3.18, -12.58, -6.24], ["Mo", -1.6, -11.02, -7.92], ["Mo", -4.73, -17.37, -1.58], ["Mo", -3.17, -15.81, -3.12], ["Mo", -1.64, -14.29, -4.71], ["Mo", -0.04, -15.8, -3.1], ["Mo", -15.8, -9.5, -6.34], ["Mo", -14.15, -7.95, -7.9], ["Mo", -14.24, -11.04, -4.76], ["Mo", -12.64, -9.45, -6.33], ["Mo", -11.06, -7.83, -7.91], ["Mo", -12.6, -12.61, -3.19], ["Mo", -11.05, -11.03, -4.67], ["Mo", -7.87, -7.85, -7.91], ["Mo", -6.35, -6.31, -9.45], ["Mo", -12.57, -15.84, 0.03], ["Mo", -11.05, -14.18, -1.54], ["Mo", -9.46, -12.62, -3.12], ["Mo", -7.86, -11.07, -4.7], ["Mo", -6.32, -9.47, -6.31], ["Mo", -4.76, -7.89, -7.91], ["Mo", -3.24, -6.33, -9.46], ["Mo", -11.05, -17.35, 1.63], ["Mo", -9.45, -15.79, 0.02], ["Mo", -7.86, -14.18, -1.55], ["Mo", -6.33, -12.64, -3.16], ["Mo", -4.75, -11.06, -4.73], ["Mo", -3.21, -9.49, -6.29], ["Mo", -7.93, -17.4, 1.57], ["Mo", -6.3, -15.79, -0.01], ["Mo", -4.75, -14.23, -1.59], ["Mo", -3.2, -12.65, -3.13], ["Mo", -1.66, -11.02, -4.73], ["Mo", -3.16, -15.82, 0.0], ["Mo", -1.65, -14.3, -1.56], ["Mo", -0.02, -15.81, 0.02], ["Mo", -14.16, -7.88, -4.75], ["Mo", -12.62, -6.31, -6.3], ["Mo", -14.23, -11.09, -1.58], ["Mo", -12.61, -9.48, -3.2], ["Mo", -11.06, -7.86, -4.74], ["Mo", -9.48, -6.29, -6.32], ["Mo", -12.57, -12.6, -0.03], ["Mo", -11.01, -11.08, -1.6], ["Mo", -9.47, -9.48, -3.16], ["Mo", -7.88, -7.88, -4.71], ["Mo", -6.35, -6.31, -6.32], ["Mo", -4.77, -4.76, -7.88], ["Mo", -12.59, -15.86, 3.19], ["Mo", -11.04, -14.24, 1.58], ["Mo", -9.45, -12.64, 0.01], ["Mo", -7.89, -11.06, -1.58], ["Mo", -6.33, -9.49, -3.15], ["Mo", -4.79, -7.93, -4.77], ["Mo", -3.22, -6.3, -6.29], ["Mo", -9.48, -15.8, 3.16], ["Mo", -7.93, -14.2, 1.55], ["Mo", -6.34, -12.64, -0.03], ["Mo", -4.77, -11.09, -1.59], ["Mo", -3.2, -9.51, -3.16], ["Mo", -1.61, -7.94, -4.73], ["Mo", -4.76, -14.22, 1.51], ["Mo", -3.21, -12.66, 0.0], ["Mo", -1.67, -11.03, -1.58], ["Mo", -0.07, -9.52, -3.14], ["Mo", -1.58, -14.28, 1.59], ["Mo", 1.62, -14.23, 1.61], ["Mo", -15.84, -6.29, -3.18], ["Mo", -12.6, -6.28, -3.19], ["Mo", -11.01, -7.88, -1.64], ["Mo", -9.48, -6.34, -3.16], ["Mo", -7.88, -4.77, -4.77], ["Mo", -12.62, -12.64, 3.12], ["Mo", -10.99, -11.13, 1.56], ["Mo", -9.44, -9.49, -0.03], ["Mo", -7.91, -7.92, -1.6], ["Mo", -6.36, -6.33, -3.18], ["Mo", -4.78, -4.74, -4.77], ["Mo", -11.07, -14.25, 4.71], ["Mo", -9.44, -12.68, 3.12], ["Mo", -7.88, -11.08, 1.54], ["Mo", -6.32, -9.49, -0.01], ["Mo", -4.82, -7.97, -1.59], ["Mo", -1.6, -4.68, -4.74], ["Mo", -9.47, -15.8, 6.31], ["Mo", -7.96, -14.24, 4.73], ["Mo", -6.33, -12.63, 3.12], ["Mo", -4.77, -11.05, 1.52], ["Mo", -3.2, -9.5, -0.02], ["Mo", -1.57, -7.95, -1.57], ["Mo", -4.71, -14.27, 4.77], ["Mo", -1.6, -11.01, 1.58], ["Mo", -0.06, -9.49, 0.03], ["Mo", -1.55, -14.23, 4.79], ["Mo", -0.02, -12.62, 3.16], ["Mo", 1.57, -11.07, 1.64], ["Mo", -14.24, -4.71, -1.56], ["Mo", -14.29, -7.84, 1.59], ["Mo", -12.61, -6.26, 0.02], ["Mo", -11.09, -4.77, -1.56], ["Mo", -11.03, -7.86, 1.52], ["Mo", -9.49, -6.33, -0.03], ["Mo", -7.9, -4.8, -1.59], ["Mo", -6.32, -3.18, -3.16], ["Mo", -9.44, -9.48, 3.11], ["Mo", -7.89, -7.97, 1.49], ["Mo", -6.36, -6.33, -0.04], ["Mo", -4.81, -4.69, -1.59], ["Mo", -3.18, -3.18, -3.18], ["Mo", -11.07, -14.24, 7.84], ["Mo", -9.47, -12.69, 6.33], ["Mo", -7.95, -11.09, 4.65], ["Mo", -6.31, -9.48, 3.13], ["Mo", -4.75, -7.96, 1.57], ["Mo", -1.54, -4.69, -1.56], ["Mo", -7.89, -14.29, 7.9], ["Mo", -4.71, -11.04, 4.69], ["Mo", -3.19, -9.51, 3.13], ["Mo", -1.57, -7.91, 1.6], ["Mo", -0.05, -6.3, 0.02], ["Mo", -3.15, -12.66, 6.34], ["Mo", -1.55, -11.05, 4.77], ["Mo", -0.03, -9.52, 3.12], ["Mo", -0.04, -12.63, 6.36], ["Mo", 1.58, -11.07, 4.77], ["Mo", -14.2, -4.75, 1.56], ["Mo", -12.64, -6.3, 3.16], ["Mo", -11.09, -4.71, 1.54], ["Mo", -9.48, -3.17, 0.01], ["Mo", -12.67, -9.44, 6.33], ["Mo", -11.12, -7.92, 4.77], ["Mo", -7.91, -4.69, 1.49], ["Mo", -6.33, -3.16, 0.0], ["Mo", -11.11, -11.08, 7.85], ["Mo", -9.47, -9.47, 6.32], ["Mo", -7.89, -7.97, 4.72], ["Mo", -4.73, -4.67, 1.58], ["Mo", -3.2, -3.16, 0.04], ["Mo", -7.96, -11.07, 7.9], ["Mo", -4.68, -7.88, 4.75], ["Mo", -3.19, -6.29, 3.16], ["Mo", -1.55, -4.71, 1.62], ["Mo", 0.0, -3.2, 0.03], ["Mo", -0.02, -6.26, 3.11], ["Mo", -12.62, -3.17, 3.14], ["Mo", -12.67, -6.31, 6.31], ["Mo", -11.14, -4.69, 4.71], ["Mo", -9.47, -3.14, 3.15], ["Mo", -7.86, -1.6, 1.62], ["Mo", -7.9, -4.64, 4.73], ["Mo", -6.32, -3.13, 3.14], ["Mo", -4.74, -1.56, 1.59], ["Mo", -0.03, -0.05, 0.03]]}, "run_times": ["relaxations with the learned potential PET-MAD, and not DFT, 4 runs (200 atoms): 24 to 41 s each on 4 vCPUs (AMD EPYC).", "PBEsol relaxation, in VASP, 8 runs (200 atoms): 390 to 1,809 s each on 32 vCPUs (AMD EPYC, Intel Xeon).", "r²SCAN single point with optical matrix elements, in VASP, 6 runs (200 atoms): 2,181 to 5,270 s each on 32 vCPUs (AMD EPYC, Intel Xeon).", "PBEsol single point with optical matrix elements, in VASP, 6 runs (200 atoms): 1,168 to 3,924 s each on 32 vCPUs (AMD EPYC).", "LDA single point with optical matrix elements, in VASP, 6 runs (200 atoms): 1,130 to 3,119 s each on 32 vCPUs (AMD EPYC, Intel Xeon)."]}